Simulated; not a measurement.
{"formula": "Ba5(AsO4)2(SO4)S", "space_group": "Pm", "property": "relaxed structure and formation energy", "method": {"name": "r²SCAN", "program": "dft", "known_error": "On oxides and halides in our tests, it missed measured formation enthalpies by 0.07 eV per atom and volumes by 1% on average. Its competing phases and elements may have used any of our builds. Put on one zero, their energies agreed within 0.13 meV per atom in nine of ten, but about one magnetic run in fifty ended in another state."}, "notes": ["A learned potential took the relaxation's first steps, and DFT finished it. No distortion of lower symmetry was looked for, except any that an order of spins or orbitals brings, so the crystal may be unstable against one.", "The hull is built from a list of measured and predicted phases of these elements, in the same method. Most of those were relaxed by a learned potential and then loosely by DFT, which in a few left the potential's cell as it was.", "A label such as Ba1 counts that element's sites, in the structure's order.", "Our list of phases has no other structure of this formula, so none was compared.", "The relaxed crystal is itself among the listed phases, one from the Materials Project.", "The gap in r²SCAN is typically 20 to 30% too narrow, by our tests."], "values": {"formation_energy_eV_per_atom": -2.479, "energy_above_hull_meV_per_atom": 16, "cohesive_energy_eV_per_atom": 5.14, "band_gap_eV": 3.12, "gap_is_direct": true, "least_direct_gap_eV": 3.12, "density_g_per_cm3": 4.85, "volume_Å3_per_atom": 17.8, "magnetic_order": "none", "dimensions_of_bonding": 3, "is_polar": true, "nearest_neighbours_Å": {"S–O": 1.48, "As–O": 1.69, "Ba–O": 2.66, "Ba–S": 3.11}, "neighbours": {"Ba1, Ba2, Ba4 and Ba6": "6 O at 2.67 to 3.21 Å and 2 S at 3.11 to 3.19 Å [more S from 3.58 Å]", "Ba3": "6 O (5 at 2.66 to 2.90 and 1 at 3.30 Å) and 2 S at 3.16 Å [2 more O at 3.85 Å]", "Ba5": "6 O at 2.66 to 3.27 Å and 2 S at 3.11 Å [3 more O at 3.83 to 3.94 Å]", "Ba7 and Ba8": "9 O at 2.68 to 3.08 Å", "As1, As2, As3 and As4": "4 O at 1.69 to 1.70 Å [AsO₄ tetrahedron, angles 105 to 114°]", "S1 and S2": "4 O at 1.48 to 1.49 Å", "S3": "6 Ba at 3.11 to 3.19 Å", "O1, O9 and O10": "1 As at 1.69 Å and 3 Ba (2 at 2.68 to 2.74 and 1 at 3.09 to 3.21 Å)", "O2, O3, O6, O11, O12, O14, O16, O17 and O18": "1 As at 1.69 to 1.70 Å and 3 Ba at 2.66 to 3.00 Å", "O4, O7, O13 and O15": "1 S at 1.48 to 1.49 Å and 3 Ba at 2.80 to 3.08 Å", "O5 and O8": "1 S at 1.49 Å and 3 Ba (2 at 2.84 to 2.89 and 1 at 3.27 to 3.30 Å)"}, "shortest_distances_of_other_pairs_Å": {"Ba–As": 3.46, "Ba–Ba": 3.83}, "lowest_mixture_of_other_formulas": [{"formula": "Ba3(AsO4)2", "space_group": "R-3m", "share_of_atoms": 0.619, "formation_energy_eV_per_atom": -2.524, "structure_is_from": "the Materials Project"}, {"formula": "BaSO4", "space_group": "Pnma", "share_of_atoms": 0.286, "formation_energy_eV_per_atom": -2.453, "structure_is_from": "the Materials Project"}, {"formula": "BaS", "space_group": "Fm-3m", "share_of_atoms": 0.095, "formation_energy_eV_per_atom": -2.428, "structure_is_from": "the Materials Project"}], "energy_above_that_mixture_meV_per_atom": 16}, "structure": {"cell": {"a": 10.541, "b": 7.735, "c": 10.565, "beta": 119.77}, "sites": [["Ba", "1a", 0, 0, 0], ["Ba", "1a", 0.2151, 0, 0.4712], ["Ba", "1a", 0.463, 0, 0.2425], ["Ba", "1b", 0.2358, 0.5, 0.0109], ["Ba", "1b", 0.462, 0.5, 0.4745], ["Ba", "1b", 0.9797, 0.5, 0.2204], ["Ba", "2c", 0.5622, 0.252, 0.9148], ["Ba", "2c", 0.892, 0.2477, 0.5729], ["As", "1a", 0.2636, 0, 0.8573], ["As", "1a", 0.8141, 0, 0.201], ["As", "1b", 0.6473, 0.5, 0.2804], ["As", "1b", 0.8492, 0.5, 0.8233], ["S", "1a", 0.6066, 0, 0.6574], ["S", "1b", 0.1924, 0.5, 0.6194], ["S", "2c", 0.2289, 0.25, 0.2476], ["O", "1a", 0.0802, 0, 0.7445], ["O", "1a", 0.3555, 0, 0.7626], ["O", "1a", 0.6288, 0, 0.1183], ["O", "1a", 0.6953, 0, 0.8196], ["O", "1a", 0.7046, 0, 0.5936], ["O", "1a", 0.8978, 0, 0.386], ["O", "1b", 0.118, 0.5, 0.7082], ["O", "1b", 0.3539, 0.5, 0.7161], ["O", "1b", 0.5705, 0.5, 0.0964], ["O", "1b", 0.7383, 0.5, 0.8968], ["O", "1b", 0.7522, 0.5, 0.6382], ["O", "1b", 0.8333, 0.5, 0.3671], ["O", "2c", 0.1464, 0.3433, 0.5269], ["O", "2c", 0.3193, 0.1779, 0.9646], ["O", "2c", 0.5135, 0.1567, 0.6105], ["O", "2c", 0.5981, 0.3218, 0.3386], ["O", "2c", 0.8579, 0.1772, 0.137], ["O", "2c", 0.9577, 0.3229, 0.8715]], "relaxed_in": "r²SCAN", "before_relaxation": {"source": "a calculated one from the Materials Project", "space_group": "Pm", "cell": {"a": 10.701, "b": 7.85, "c": 10.706, "beta": 119.91}, "sites": [["Ba", "1a", 0, 0, 0], ["Ba", "1a", 0.2172, 0, 0.4644], ["Ba", "1a", 0.4626, 0, 0.2371], ["Ba", "1b", 0.2344, 0.5, 0.0073], ["Ba", "1b", 0.4611, 0.5, 0.4664], ["Ba", "1b", 0.9835, 0.5, 0.2206], ["Ba", "2c", 0.5614, 0.2504, 0.9103], ["Ba", "2c", 0.8907, 0.2494, 0.5699], ["As", "1a", 0.2618, 0, 0.8534], ["As", "1a", 0.8136, 0, 0.2017], ["As", "1b", 0.645, 0.5, 0.2724], ["As", "1b", 0.8468, 0.5, 0.8206], ["S", "1a", 0.6071, 0, 0.6526], ["S", "1b", 0.1921, 0.5, 0.6154], ["S", "2c", 0.2299, 0.2499, 0.2439], ["O", "1a", 0.0769, 0, 0.7419], ["O", "1a", 0.3529, 0, 0.7569], ["O", "1a", 0.6269, 0, 0.11], ["O", "1a", 0.6947, 0, 0.8141], ["O", "1a", 0.7047, 0, 0.5896], ["O", "1a", 0.8887, 0, 0.3871], ["O", "1b", 0.1174, 0.5, 0.7028], ["O", "1b", 0.3525, 0.5, 0.7126], ["O", "1b", 0.5699, 0.5, 0.0873], ["O", "1b", 0.7336, 0.5, 0.8923], ["O", "1b", 0.7511, 0.5, 0.6338], ["O", "1b", 0.832, 0.5, 0.3629], ["O", "2c", 0.1466, 0.3445, 0.5229], ["O", "2c", 0.3194, 0.1781, 0.9623], ["O", "2c", 0.5142, 0.1554, 0.605], ["O", "2c", 0.5932, 0.322, 0.3297], ["O", "2c", 0.8631, 0.1774, 0.1419], ["O", "2c", 0.9566, 0.3227, 0.8707]]}}, "notes_on_the_results": {"notes": ["Through its 6 to 9 O, each Ba shares faces with 0 to 2 Ba, edges with 4 to 6 Ba, 0 to 2 As and 0 to 1 S, and corners with 0 to 4 Ba, 1 to 4 As and 0 to 3 S. Through its 4 O, each As shares edges with 3 Ba, and corners with 6 Ba. Through their 4 O, S1 and S2 each share edges with 3 Ba, and corners with 6 Ba.", "The formation energy is relative to bcc Ba, black As (not its usual form), orthorhombic S₈ and O₂ molecules.", "No moments survive from a start with parallel spins.", "The band gap is direct, at Γ. The valence bands are as high at the zone-boundary point k = (0.5, 0, −0.5), to within 0.01 eV. Here k is in the reciprocal axes of the conventional cell."]}, "run_times": {"relaxation_and_ground_state": ["The learned potential PET-MAD, first guess at the structure, which DFT may not use (42 atoms): 19 s on 4 vCPUs (AMD EPYC).", "r²SCAN single point, 2 runs (42 atoms): 27 s (16 k-points, spin-polarised) and 33 s (48 k-points) on 16 vCPUs (AMD EPYC).", "r²SCAN relaxation (42 atoms, 16 k-points, 7 steps): 26 s on 16 vCPUs (AMD EPYC).", "r²SCAN single point with band energies, 2 runs (42 atoms, 16 k-points): 43 s (bands at 16 k-points) and 52 s (bands at 46 k-points) on 16 vCPUs.", "Together these used 50 vCPU-minutes."]}}